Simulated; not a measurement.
{"formula": "Cu2HgGeS4", "space_group": "Pmn2_1", "property": "spin–orbit splittings at the band edges", "method": {"name": "r²SCAN with spin–orbit coupling", "program": "dft", "known_error": "In our tests on 11 semiconductors with no atom heavier than tellurium, r²SCAN's split-off energies were typically 5% under the measured ones (in Carrier and Wei, arXiv:cond-mat/0403409), while its gaps are usually too narrow, and its spin splittings have had only one test against measurement (Sakano et al., arXiv:1205.3005)."}, "notes": ["The bands, and so the gap, were made self-consistent with spin–orbit coupling, with no atom moved.", "The remaining notes are on the crystal's structure and ground state.", "The ground state's two gaps alone don't show whether spin–orbit coupling has inverted the bands.", "r²SCAN puts Cu's and Ag's filled d levels too high, so such a compound's gap is typically 0.6 to 1.1 eV too narrow, and can close."], "caution": "Some of these results are doubtful; see the notes after them.", "structure": {"cell": {"a": 7.705, "b": 6.544, "c": 6.315}, "sites": [["Cu", "4b", 0.2494, 0.17, 0], ["Hg", "2a", 0, 0.3448, 0.4949], ["Ge", "2a", 0, 0.6776, 0.0033], ["S", "2a", 0, 0.3433, 0.0911], ["S", "2a", 0, 0.7089, 0.6479], ["S", "4b", 0.2297, 0.8447, 0.1381]], "relaxed_in": "r²SCAN", "starting_structure": "a calculated one from the Materials Project"}, "values": {"r²SCAN_gap_without_the_coupling_eV": 0.36, "r²SCAN_gap_with_the_coupling_eV": 0.34, "valence_top_at": "Γ", "conduction_bottom_at": "Γ", "valence_spin_splitting_meV": 0, "valence_spin_splitting_coefficient_α_eV_Å": 0.06, "conduction_spin_splitting_meV": 0, "conduction_spin_splitting_coefficient_α_eV_Å": 0.07}, "measured": ["Measured: band gap 1.6 eV (high-temperature orthorhombic)."], "ground_state": {"method": "r²SCAN", "program": "dft", "energy_above_hull_meV_per_atom": 1, "magnetic_order": "none"}, "notes_on_the_results": {"notes": ["r²SCAN's gap with the coupling, 0.34 eV, is well under HSE06's with spin–orbit coupling, 1.18, which can make the spin splittings many times too large.", "Without the coupling, neither edge is a threefold level that lies clear of the other bands, so no split-off energy is given.", "Spins at the valence edge: the band's two branches lie within 1 meV of each other. Near Γ they part by 2αk, with a linear coefficient α of 0.06 eV Å along [0 1 0] and next to nothing across it. The spins keep mostly to one axis, along [1 0 0]. Their component along it makes up 95% of their squared length, with each direction of k weighted by its splitting squared.", "Spins at the conduction edge: the band's two branches lie within 1 meV of each other. Near Γ they part by 2αk, with a linear coefficient α of 0.07 eV Å along [1 0 0] and next to nothing across it. The spins keep mostly to one axis, along [0 1 0]. Their component along it makes up 96% of their squared length, with each direction of k weighted by its splitting squared."]}, "run_times": {"this_property": ["r²SCAN+SOC single point with band energies (16 atoms, 48 k-points, with a search for the band edges): 8.8 min on 16 vCPUs (Intel Xeon)."]}}